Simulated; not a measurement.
{"formula": "ScTi", "space_group": "Pbcm", "property": "a calculation that gave no result", "of": {"calculation": "magnetocrystalline anisotropy", "settings": {"functional": "r2SCAN", "self-consistent": false}}, "method": {"name": "magnetocrystalline anisotropy, for the crystal as relaxed in r²SCAN", "program": "dft"}, "notes": ["The remaining notes are on the crystal's structure and ground state.", "r²SCAN can give a metal moments that are too large, or that the real one lacks, and can choose the wrong order."], "structure": {"cell": {"a": 7.242, "b": 4.931, "c": 4.812}, "sites": [["Sc", "4d", 0.1646, 0.0177, 0.25], ["Ti", "4d", 0.4129, 0.5616, 0.25]], "relaxed_in": "r²SCAN", "starting_structure": "a calculated one from the Open Quantum Materials Database"}, "ground_state": {"method": "r²SCAN", "program": "dft", "energy_above_hull_meV_per_atom": 46, "magnetic_order": "antiferromagnetic"}, "notes_on_the_results": {"notes": ["The anisotropy is not settled, since the spins' response to spin–orbit coupling could not be solved."]}, "run_times": {"this_calculation": ["r²SCAN single point with force-theorem magnetic anisotropy, stopped by an error (8 atoms, 216 k-points, spin-polarised): 42 s on 16 vCPUs (AMD EPYC)."]}}